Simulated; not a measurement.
{"series": "Competing phases: rutile TiO₂ with 2 Ga for Ti in 8 formula units, made neutral, in the lowest arrangement found, stress-free", "what_changes": "what makes it neutral", "about": "These values are gathered from the members' own records, and the series may have further members that aren't given here. A pair of members is compared in the methods that have both. The methods disagree on it if two put it in opposite orders, each by more than any stated margin, and it's otherwise too close to tell if one is within that margin. Signs are counted likewise. A percentage is null where the mean size is within the margin. Agreement between methods doesn't show that they're right.", "quantities": [{"quantity": "the anatase phase's energy over the rutile one's, in meV per formula unit", "methods_and_checks": ["DFT in VASP at 0 K, in small ordered cells, from structures that the learned potential PET-MAD proposed. Each functional has its own relaxations, but for HSE06, which is on the r²SCAN+rVV10 structures. Of the checks against measurements that bear on such cells, r²SCAN+rVV10 passed none and missed 1, as the members' records say. A doped cell is one arrangement in one shape of cell, either of which can decide the sign of a change. Every method here puts undoped anatase, brookite and α-PbO₂-type TiO₂ below rutile, though all three are measured to lie above it."], "members": [{"member": "1 Mo for Ti", "note": "As the cell repeats, its added Mo and Ga atoms form endless rows of sites under 4.7 Å apart.", "r²SCAN+rVV10": 42.1, "PBEsol": -15.8, "LDA": 13.2, "HSE06": -44.4}, {"member": "1 O vacancy", "note": "As the cell repeats, its added Ga atoms form endless rows of sites under 4.7 Å apart. From some starts the learned potential relaxed the anatase cell into another structure, which it put about 9 meV per formula unit lower, so that cell is probably only metastable.", "r²SCAN+rVV10": -11.5, "PBEsol": -69.5, "LDA": -30.7, "HSE06": -104.9}, {"member": "1 W for Ti", "note": "As the cell repeats, its added W and Ga atoms form endless rows of sites under 4.7 Å apart.", "r²SCAN+rVV10": 39.2, "PBEsol": -18.2, "LDA": 14.1, "HSE06": -52.1}, {"member": "2 Cl for O", "note": "From some starts the learned potential relaxed the anatase cell into another structure, which it put about 78 meV per formula unit lower, so that cell is probably only metastable.", "r²SCAN+rVV10": 11.2, "PBEsol": -36.0, "LDA": -15.1, "HSE06": -65.2}, {"member": "2 Sb for Ti", "note": "As the cell repeats, its added Ga and Sb atoms form an endless network of sites under 4.7 Å apart.", "r²SCAN+rVV10": 178.8, "PBEsol": 108.6, "LDA": 151.0, "HSE06": 86.4}, {"member": "2 Ta for Ti", "note": "As the cell repeats, its added Ta and Ga atoms form an endless network of sites under 4.7 Å apart.", "r²SCAN+rVV10": 32.2, "PBEsol": -29.7, "LDA": 0.9, "HSE06": -62.4}, {"member": "2 interstitial H", "r²SCAN+rVV10": 61.8, "PBEsol": 2.4, "LDA": 24.3, "HSE06": -11.1}, {"member": "2 interstitial Li", "note": "As the cell repeats, its added Ga and Li atoms form endless sheets of sites under 4.7 Å apart. The rutile cell ends in another form in PBEsol than in r²SCAN+rVV10 and the LDA, so their values are for different structures, in which some distances differ by about 0.8 Å or more, even at one volume. The functionals end in different forms of the rutile cell, whose framework's bonds number 48 in r²SCAN+rVV10, 44 in PBEsol and 48 in the LDA. HSE06's energy for the rutile cell isn't for the form that r²SCAN+rVV10 kept, but for another of that functional's relaxed forms, which HSE06 puts 36 meV per formula unit lower.", "r²SCAN+rVV10": -33.6, "PBEsol": -62.9, "LDA": -62.1, "HSE06": -68.0}], "agreement": {"margin": 1.5, "all methods": {"on_each_member's_sign": {"agree": 3, "disagree": 5}, "on_each_pair's_order": {"agree": 26, "disagree": 1, "too_close_to_tell": 1}}, "PBEsol against r²SCAN+rVV10": {"on_each_member's_sign": {"agree": 4, "disagree": 4}, "on_each_pair's_order": {"agree": 27, "disagree": 1}, "mean_difference": -55.2, "mean_absolute_difference_as_percent_of_the_mean_size": 107.5, "mean_absolute_difference_in_changes_between_members_as_percent_of_their_mean_size": 18.7}, "LDA against r²SCAN+rVV10": {"on_each_member's_sign": {"agree": 6, "disagree": 1, "too_close_to_tell": 1}, "on_each_pair's_order": {"agree": 27, "disagree": 0, "too_close_to_tell": 1}, "mean_difference": -28.1, "mean_absolute_difference_as_percent_of_the_mean_size": 54.7, "mean_absolute_difference_in_changes_between_members_as_percent_of_their_mean_size": 8.6}, "HSE06 against r²SCAN+rVV10": {"on_each_member's_sign": {"agree": 3, "disagree": 5}, "on_each_pair's_order": {"agree": 27, "disagree": 1}, "mean_difference": -80.2, "mean_absolute_difference_as_percent_of_the_mean_size": 156.4, "mean_absolute_difference_in_changes_between_members_as_percent_of_their_mean_size": 29.5}}}, {"quantity": "the α-PbO₂-type phase's energy over the rutile one's, in meV per formula unit", "methods_and_checks": ["DFT in VASP at 0 K, in small ordered cells, from structures that the learned potential PET-MAD proposed. Each functional has its own relaxations, but for HSE06, which is on the r²SCAN+rVV10 structures. Of the checks against measurements that bear on such cells, r²SCAN+rVV10 passed none and missed 1, as the members' records say. A doped cell is one arrangement in one shape of cell, either of which can decide the sign of a change. Every method here puts undoped anatase, brookite and α-PbO₂-type TiO₂ below rutile, though all three are measured to lie above it."], "members": [{"member": "1 Mo for Ti", "note": "As the cell repeats, its added Mo and Ga atoms form endless rows of sites under 4.7 Å apart.", "r²SCAN+rVV10": -42.7, "PBEsol": -35.1, "LDA": -41.2, "HSE06": -22.6}, {"member": "1 O vacancy", "note": "As the cell repeats, its added Ga atoms form endless rows of sites under 4.7 Å apart.", "r²SCAN+rVV10": 8.5, "PBEsol": 8.6, "LDA": -1.3, "HSE06": 32.4}, {"member": "1 W for Ti", "note": "As the cell repeats, its added W and Ga atoms form endless rows of sites under 4.7 Å apart.", "r²SCAN+rVV10": -35.2, "PBEsol": -30.3, "LDA": -37.5, "HSE06": -17.6}, {"member": "2 Cl for O", "note": "The α-PbO₂-type cell is partly rebuilt, since its framework has 1 bond that the ideal phase lacks.", "r²SCAN+rVV10": 16.9, "PBEsol": 17.5, "LDA": 1.7, "HSE06": 37.8}, {"member": "2 Sb for Ti", "note": "As the cell repeats, its added Ga and Sb atoms form an endless network of sites under 4.7 Å apart.", "r²SCAN+rVV10": 32.2, "PBEsol": 33.5, "LDA": 25.7, "HSE06": 52.2}, {"member": "2 Ta for Ti", "note": "As the cell repeats, its added Ta and Ga atoms form an endless network of sites under 4.7 Å apart.", "r²SCAN+rVV10": -53.5, "PBEsol": -48.3, "LDA": -60.5, "HSE06": -32.2}], "agreement": {"margin": 1.5, "all methods": {"on_each_member's_sign": {"agree": 5, "disagree": 0, "too_close_to_tell": 1}, "on_each_pair's_order": {"agree": 15, "disagree": 0}}, "PBEsol against r²SCAN+rVV10": {"on_each_member's_sign": {"agree": 6, "disagree": 0}, "on_each_pair's_order": {"agree": 15, "disagree": 0}, "mean_difference": 3.28, "mean_absolute_difference_as_percent_of_the_mean_size": 10.4, "mean_absolute_difference_in_changes_between_members_as_percent_of_their_mean_size": 8.4}, "LDA against r²SCAN+rVV10": {"on_each_member's_sign": {"agree": 5, "disagree": 0, "too_close_to_tell": 1}, "on_each_pair's_order": {"agree": 15, "disagree": 0}, "mean_difference": -6.55, "mean_absolute_difference_as_percent_of_the_mean_size": 22.4, "mean_absolute_difference_in_changes_between_members_as_percent_of_their_mean_size": 16.4}, "HSE06 against r²SCAN+rVV10": {"on_each_member's_sign": {"agree": 6, "disagree": 0}, "on_each_pair's_order": {"agree": 15, "disagree": 0}, "mean_difference": 20.6, "mean_absolute_difference_as_percent_of_the_mean_size": 65.5, "mean_absolute_difference_in_changes_between_members_as_percent_of_their_mean_size": 5.6}}}]}